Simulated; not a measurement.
{"property": "binding energies and charge levels of a defect pair", "host": "bixbyite In₂O₃", "formula": "In2O3", "space_group": "Ia-3", "defect": "Hf on a site of In next to Zn on a site of In", "symbol": "Hf_In–Zn_In", "method": "The defects' values and the gaps are calculated by DFT, and not measured. The main ones are the hybrid HSE06's, with PBE0's and r²SCAN's beside them where those were obtained. The program is the DFT code, a plane-wave PAW code, at 420 eV, with one mean-value k-point in each supercell. In every functional the cell is held at r²SCAN's lattice, and the host's sites and the distances between them are r²SCAN's. At each charge r²SCAN relaxed many starts in the small cell (sites, bonds made or broken, spins and random moves), and the best of those in the main cell. HSE06 then relaxed the best few at the charges that might be stable, with further starts where a carrier might settle on one atom. PBE0, whose gap is wider, relaxed HSE06's lowest states again. Charged cells have Kumagai and Oba's correction (Phys. Rev. B 89, 195205), by our own code, with the static permittivity. Band edges are the perfect crystal's in the same functional, a hybrid's from a coarse mesh plus r²SCAN's change to a fine one, and they aren't shifted to the measured gap. As a check of the size, r²SCAN's lowest structures were relaxed again in the large cell. There is no spin–orbit coupling, dispersion term or vibrational energy. Each run's spin is collinear and fixed. Open shells with no net spin were tried only on dangling bonds in a covalent crystal, or where some moments had turned over by themselves. Holes on separate anions were mostly tried only with parallel spins, so their net spin is undecided.", "known_error": "Against 60 measured levels of pairs, most of them in Si and none a deep one in an oxide, this method's HSE06 missed by 0.09 eV on average and by at most 0.42, so close levels or spins may be in the wrong order, and 14 of the 60 came out metastable or at or beyond a band's edge. Against 18 measured binding energies HSE06 missed by 0.21 eV on average and by at most 0.74, nearly always binding too strongly. Other functionals' values weren't checked against measurements. Levels in wide-gap oxides and nitrides are probably less sure, since they move with the share of exact exchange. The large cell moved about 95% of r²SCAN's levels and bindings by 0.09 eV or less, though it tends to move a layered host's further. Searching 61 defects again, with three times the random moves, found a lower state in HSE06 for 5 of them, by 0.2 to 0.5 eV, and at 7 of 183 stable charges.", "definitions": "The two parts are nearest neighbours of their kinds of site, and an interstitial lies beside its partner or on an atom beside it. A binding energy is the separate parts' energy less the pair's, so it's positive where they attract. At a fixed charge the parts share it in the cheapest way that their counted states allow, which may leave a hole (h⁺) or an electron (e⁻) to the crystal. At a given Fermi level each has its own stable charge, and electrons come and go at that level. A neutral defect is the lowest of its neutral state and its charged ones with their carriers given to the crystal, at the band's edge or self-trapped. Each charge has the lowest sites, shape and spin that were found for it, so a level may join states on unlike sites. Levels are thermodynamic. Stable charges, structures and unlabelled values are HSE06's. A level at or just beyond an edge is of a localised state, and may lie inside the real gap, above all where HSE06's is too narrow. Another functional's values are for the same charges, from its own valence band, and may lie outside its own gap. They're left out where no such state was obtained in it, or its lowest isn't counted. A state isn't counted if a carrier has over 30% of its weight spread on the far half of the atoms, so shallow, hydrogen-like levels are missing, and such a donor or acceptor shows as charged across the gap. Nor is one in which the host breaks down at an extreme charge, by joining its anions with more holes than the parts bring or by further atoms leaving their sites, though most that have a milder charge's shape do count, as do most pairs with v_O at +2. Such states weren't searched in full. A state's energy is its cell's less the perfect cell's, with its electrons exchanged at the valence band's top and no reservoir for its atoms. Its nearest atoms are in Å from its middle. An atom's moment is the spin in its share of the cell, which can be a neighbour's dangling bond's. A small v is a vacancy.", "notes_with_values_in_HSE06_unless_they_name_another_method": ["Some of these results are doubtful; see the notes after them."], "band_gap_eV": {"HSE06": 2.6, "PBE0": 3.3, "r2SCAN": 1.66}, "binding_energies": {"at_fixed_charge": [{"reaction": "Hf_In(+1) + Zn_In(0) → Hf_In–Zn_In(+1)", "binding_eV": {"HSE06": 0.14, "PBE0": 0.14, "r2SCAN": 0.14, "r2SCAN_in_the_large_cell": 0.14}}, {"reaction": "Hf_In(+1) + Zn_In(-1) → Hf_In–Zn_In(0)", "binding_eV": {"HSE06": 0.48, "PBE0": 0.48, "r2SCAN": 0.47, "r2SCAN_in_the_large_cell": 0.47}}], "by_fermi_level_in_HSE06": [{"fermi_level": "the host's own trapped hole's", "reaction": "Hf_In(+1) + Zn_In(+1) + e⁻ → Hf_In–Zn_In(+1)", "doubt": "Undecided, since in HSE06 it would move by -0.4 eV with the rearranged states that aren't counted.", "binding_eV": {"HSE06": -0.35}}, {"fermi_level": "mid-gap", "reaction": "Hf_In(+1) + Zn_In(-1) → Hf_In–Zn_In(0)", "binding_eV": {"HSE06": 0.48}}, {"fermi_level": "the conduction band's bottom", "reaction": "Hf_In(+1) + Zn_In(-1) → Hf_In–Zn_In(0)", "binding_eV": {"HSE06": 0.48}}], "between_neutral_defects_in_HSE06": {"binding_eV": {"HSE06": 2.27}, "with_their_carriers_in_the_crystal": ["Hf_In(+1)"]}}, "stable_charges_in_HSE06": [1, 0], "charge_transition_levels": [{"transition": "(+1/0)", "above_valence_band_eV": {"HSE06": 0.47, "PBE0": 0.85, "r2SCAN": 0.19, "r2SCAN_in_the_large_cell": 0.19}, "below_conduction_band_in_HSE06_eV": 2.13}], "parts_alone": {"Hf_In": {"stable_charges_in_HSE06": [1], "charge_transition_levels": []}, "Zn_In": {"stable_charges_in_HSE06": [1, 0, -1], "charge_transition_levels": [{"transition": "(+1/0)", "above_valence_band_eV": {"HSE06": 0.6, "PBE0": 0.99, "r2SCAN": 0.01, "r2SCAN_in_the_large_cell": 0.01}, "below_conduction_band_in_HSE06_eV": 2.0}, {"transition": "(0/-1)", "above_valence_band_eV": {"HSE06": 0.81, "PBE0": 1.18, "r2SCAN": 0.52, "r2SCAN_in_the_large_cell": 0.52}, "below_conduction_band_in_HSE06_eV": 1.79}]}}, "states": [{"method": "HSE06", "charge": 1, "stable_for_fermi_levels_eV": [0.0, 0.47], "net_spin_μB": 1, "structure": "One Hf lies on a 6-fold site of In, with 6 O at 2.05 to 2.20 Å. One Zn lies on a 6-fold site of In, with 6 O at 2.06 to 2.31 Å. Those two atoms are 3.34 Å apart. Its largest moments, in μB, are 0.52 on O and 0.35 on O.", "energy_eV": {"HSE06": -7842.459}, "of_which_Kumagai_Oba_correction_eV": 0.134, "nearest_atoms": ["Hf -1.28 0.20 1.06", "Zn 1.28 -0.20 -1.06", "O -0.25 -1.32 0.15", "O 0.36 -1.15 -2.63", "O 2.07 0.80 -2.70", "O 0.18 0.88 2.38", "O -2.39 -1.31 2.00", "O -2.82 0.88 -0.20", "O 2.60 1.02 0.06", "O -0.18 1.42 -0.28", "O 2.55 -1.73 -0.32", "O -2.48 1.38 2.48"], "next_state_found": {"method": "HSE06", "higher_by_eV": {"HSE06": 0.05}, "net_spin_μB": 1, "structure": "One Hf lies on a 6-fold site of In, with 6 O at 2.04 to 2.19 Å. One Zn lies on a 6-fold site of In, with 6 O at 2.06 to 2.48 Å. Those two atoms are 3.29 Å apart. Its largest moments, in μB, are 0.73 on O."}}, {"method": "HSE06", "charge": 0, "stable_for_fermi_levels_eV": [0.47, 2.6], "net_spin_μB": 0, "structure": "One Hf lies on a 6-fold site of In, with 6 O at 2.03 to 2.19 Å. One Zn lies on a 6-fold site of In, with 6 O at 2.11 to 2.36 Å. Those two atoms are 3.37 Å apart.", "energy_eV": {"HSE06": -7841.986}, "of_which_Kumagai_Oba_correction_eV": 0, "nearest_atoms": ["Hf 1.27 -1.11 -0.02", "Zn -1.27 1.11 0.02", "O -0.16 -0.48 -1.33", "O 0.24 -2.66 0.89", "O 2.39 -2.64 -0.93", "O -2.20 2.47 1.34", "O 0.16 0.04 1.39", "O 2.83 -0.43 1.26", "O -2.57 2.01 -1.42", "O 0.17 2.35 -0.97", "O -2.61 -0.28 0.94", "O 2.49 0.06 -1.41"], "next_state_found": {"method": "HSE06", "higher_by_eV": {"HSE06": 0.07}, "net_spin_μB": 0, "structure": "One Hf lies on a 6-fold site of In, with 6 O at 2.02 to 2.17 Å. One Zn lies on a 6-fold site of In, with 6 O at 2.03 to 2.57 Å. Those two atoms are 3.48 Å apart."}}], "search": {"charges_tried": [-2, -1, 0, 1, 2], "r2SCAN_relaxations_in_the_small_cell": 223, "r2SCAN_relaxations_in_the_main_cell": 18, "HSE06_relaxations": 17}, "host_crystal": {"lattice": "relaxed in r²SCAN", "primitive_cell_Å": ["5.0785 5.0785 5.0785", "5.0785 -5.0785 -5.0785", "-5.0785 5.0785 -5.0785"], "atoms_Å": ["In 0.0000 0.0000 0.0000", "In 0.0000 5.0785 0.0000", "In 0.0000 0.0000 -5.0785", "In 5.0785 0.0000 0.0000", "In -2.1945 5.0785 -2.5393", "In 7.2731 0.0000 -2.5393", "In 2.1945 0.0000 -2.5393", "In 2.8840 5.0785 -2.5393", "In 2.5393 2.8840 0.0000", "In 2.5393 2.1945 -5.0785", "In 7.6178 2.1945 0.0000", "In -2.5393 2.8840 -5.0785", "In 0.0000 2.5393 -7.2731", "In 5.0785 2.5393 2.1945", "In 5.0785 2.5393 -2.8840", "In 0.0000 2.5393 -2.1945", "O 0.9685 1.4232 -3.7361", "O 4.1100 3.6553 -1.3424", "O -0.9685 3.6553 -3.7361", "O 6.0471 1.4232 -1.3424", "O 0.9685 8.7339 -1.3424", "O 4.1100 -3.6553 -3.7361", "O -0.9685 6.5017 -1.3424", "O 6.0471 -1.4232 -3.7361", "O 1.3424 6.0471 -3.6553", "O 3.7361 -0.9685 -1.4232", "O 1.3424 4.1100 -1.4232", "O 3.7361 0.9685 -3.6553", "O 3.7361 6.0471 3.6553", "O 1.3424 -0.9685 -8.7339", "O 3.7361 4.1100 1.4232", "O 1.3424 0.9685 -6.5017", "O 1.4232 6.4210 0.9685", "O 3.6553 -1.3424 -6.0471", "O 3.6553 6.4210 -0.9685", "O 1.4232 -1.3424 -4.1100", "O 3.6553 3.7361 -4.1100", "O 1.4232 1.3424 -0.9685", "O 1.4232 3.7361 -6.0471", "O 3.6553 1.3424 0.9685"], "static_permittivity_in_r2SCAN_xx_yy_zz": [10.5, 10.5, 10.5], "supercells": {"small": {"atoms": 80, "nearest_image_Å": 10.2}, "main": {"atoms": 160, "nearest_image_Å": 14.4, "matrix": [[-1, 1, 0], [-1, -1, -2], [-1, -2, -1]], "k_point": [-0.02, 0.52, -0.25]}, "large": {"atoms": 320, "nearest_image_Å": 17.6}}}, "notes_on_the_results": {"notes_with_values_in_HSE06_unless_they_name_another_method": ["Hf_In–Zn_In(+2) has a state in which atoms of the host have joined or left their sites to take the further holes, which isn't counted. It would lie under the less positive charges for a Fermi level below 0.84 eV.", "Zn_In(+1) has a state in which atoms of the host have joined or left their sites to take the further holes, which isn't counted. It would lie under the less positive charges for a Fermi level below 1.16 eV. The state that is given lies 0.91 eV above it.", "Zn_In(+2) has a state in which atoms of the host have joined or left their sites to take the further holes, which isn't counted. It would lie under the less positive charges for a Fermi level below 1.01 eV.", "In HSE06 the host traps a hole by itself, 0.11 eV from the band's edge, so a further one that a defect holds no more than 0.05 eV deeper isn't counted."]}, "run_times": ["search of many r²SCAN relaxations, four at a time, in the small cell, 8 runs (80 atoms): 310 to 1,887 s each on 16 vCPUs (AMD EPYC).", "r²SCAN relaxation, in the main cell, 19 runs: 64 to 360 s each on 8 vCPUs (AMD EPYC, Intel Xeon).", "HSE06 band edges, in the primitive cell (40 atoms): 15 s on 32 vCPUs (AMD EPYC).", "r²SCAN band edges, in the primitive cell, 2 runs (40 atoms): 7 to 12 s each on 32 vCPUs (AMD EPYC).", "HSE06 relaxation, in the main cell, 18 runs: 6 to 35 s each on one H100.", "r²SCAN relaxation, in the large cell: 54 s on 32 vCPUs (AMD EPYC).", "r²SCAN relaxation, in the large cell, 3 runs: 7 to 12 s each on one H100.", "PBE0 relaxation, in the main cell, 4 runs: 7 to 23 s each on one H100.", "PBE0 band edges, in the primitive cell (40 atoms): 12 s on 32 vCPUs (AMD EPYC)."]}